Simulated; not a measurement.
{"formula": "CsCdAsCl6", "space_group": "P312", "property": "effective masses", "method": {"name": "r²SCAN+rVV10 without spin–orbit coupling or phonons, as the bare bands' conductivity masses, averaged over each edge's carriers at 300 K", "program": "The DFT code and BoltzTraP2 26.3.1", "known_error": "We have no test on bands as narrow as its holes', whose masses depend strongly on the functional, and whose real carriers often hop as small polarons, while in our tests the electrons' masses of 12 semiconductors were 8% off HSE06's."}, "notes": ["A carrier's mass is the harmonic mean over directions.", "The distance to the next band is the least at one k-point, among the states within 0.1 eV of the edge.", "Coordinates of k are in the reciprocal axes of the conventional cell.", "The remaining notes are on the crystal's structure and ground state.", "The gap of a halide in r²SCAN+rVV10 is typically 25 to 35% too narrow, by our tests."], "caution": "Some of these results are doubtful; see the notes after them.", "structure": {"cell": {"a": 6.626, "c": 7.739}, "sites": [["Cs", "1a", 0, 0, 0], ["Cd", "1d", "1/3", "2/3", 0.5], ["As", "1f", "2/3", "1/3", 0.5], ["Cl", "6l", 0.3748, 0.0135, 0.6899]], "relaxed_in": "r²SCAN+rVV10", "starting_structure": "a calculated one from the Alexandria database"}, "values": {"electron_mass_mₑ": 2.2, "electron_masses_by_direction_mₑ": {"in the ab plane": 2.3, "along c": 2.2}, "electron_density_of_states_mass_mₑ": 3.1, "effective_density_of_conduction_states_at_300_K_per_cm3": 1.3e+20, "conduction_bottom_at": "near k = (0.33, 0.33, 0.3)", "distance_to_the_next_conduction_band_eV": 0.24, "hole_mass_mₑ": 18, "hole_masses_by_direction_mₑ": {"in the ab plane": 30, "along c": 10}, "hole_density_of_states_mass_mₑ": 18, "effective_density_of_valence_states_at_300_K_per_cm3": 2e+21, "valence_top_at": "near k = (0.16, 0.06, 0.5)", "distance_to_the_next_valence_band_eV": 0.64}, "ground_state": {"method": "r²SCAN+rVV10", "program": "dft", "energy_above_hull_meV_per_atom": 82, "magnetic_order": "none"}, "notes_on_the_results": {"notes": ["HSE06 puts the valence top at A, so the holes' masses may differ from these."]}, "run_times": {"this_property": ["r²SCAN+rVV10 single point with band energies, 3 runs (9 atoms, 48 k-points): from 7 s (bands at 33 k-points) to 35 s (bands at 45 k-points) on 4 vCPUs, summing to 56 s.", "r²SCAN+rVV10 single point with band energies, 3 runs (9 atoms, 48 k-points): from 12 s (bands at 190 k-points) to 29 s (bands at 320 k-points) on 16 vCPUs (Intel Xeon), summing to 63 s.", "BoltzTraP2, band interpolation and Boltzmann transport (9 atoms, 4 bands, 228 irreducible k-points): 5 s on 4 vCPUs (AMD EPYC).", "Together these used 21 vCPU-minutes."]}}